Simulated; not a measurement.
{"formula": "Sc3Ru3Ge2B", "space_group": "P-62m", "property": "surface energy and work function", "of": {"face": "(1 1 -2 0)", "terminations": ["Sc, with 2 Ru at 1.77 Å beneath it as cut", "Ru, with 2 Sc at 0.33 Å and Ge2B at 1.62 Å beneath it as cut"]}, "method": {"name": "r²SCAN on a slab", "program": "dft", "known_error": "In our r²SCAN tests, work functions were 0.2 eV too low on average and up to 0.7 (37 faces of 16 crystals), and five elements' mean surface energies within 21% of measurement; compounds' are untested."}, "notes": ["The surface stress is rough: in our test on one face of a metal, it went from 0.8 to 1.9 N/m with the mesh and the thickness.", "The cut isn't flat, but goes round some atoms.", "The cut breaks 20.6 Sc–Ge (2.71 Å), 20.6 Sc–Ru (3.13 Å) and 10.3 Ru–Ge (2.69 Å) bonds per nm², for the two new faces together.", "The slab's two sides differ, so its energy and stress are their means, and any pair of numbers is in the order of the terminations.", "The slab is bare and stoichiometric. A learned potential (PET-OMat) chose its cut and starting positions, from which r²SCAN relaxed it, with its middle held. A reconstruction may have been missed, and no other thickness was tried."], "values": {"mean_surface_energy_J_per_m2": 2.3, "work_function_eV": [3.63, 4.14], "mean_tensile_surface_stress_averaged_over_directions_N_per_m": 2.8, "outer_atoms_move_out_from_slab_middle_A": [{"Sc": -0.29}, {"Ru": -0.14}]}, "structure": {"cell": {"a": 6.869, "c": 3.272}, "sites": [["Sc", "3f", 0.3756, 0, 0], ["Ru", "3g", 0.7645, 0, 0.5], ["Ge", "2d", "1/3", "2/3", 0.5], ["B", "1a", 0, 0, 0]], "relaxed_in": "r²SCAN", "starting_structure": "a guess, made by putting other elements into another crystal's structure, and relaxing or resizing it with learned potentials", "slab": {"atoms": 27, "thickness_A": 10.3, "surface_cell": {"a": 3.27, "b": 11.9, "gamma": 90.0}}}, "ground_state": {"method": "r²SCAN", "program": "dft", "energy_above_hull_meV_per_atom": 0, "magnetic_order": "none"}, "notes_on_the_results": {"notes": ["Another cut of this face gives 2.11 J/m², as the mean of its two sides."]}, "run_times": {"this_property": ["The learned potential PET-OMat, first guess at the structure, which DFT may not use (9 atoms): 8 s on 4 vCPUs (AMD EPYC).", "The learned potential PET-OMat, screening and relaxations of candidate slabs, 3 runs (at most 112 atoms): from 34 s (1 face) to 3.9 min (9 faces) on 16 vCPUs, summing to 5.8 min.", "r²SCAN relaxation in a fixed cell, 4 runs (cell with vacuum): from 59 s (36 atoms, 36 k-points, 5 steps) to 2.0 min (27 atoms, 48 k-points, 5 steps) on 16 vCPUs (Intel Xeon), summing to 5.9 min.", "r²SCAN single point, 4 runs (cell with vacuum): from 50 s (36 atoms, 64 k-points) to 70 s (27 atoms, 85 k-points) on 16 vCPUs (Intel Xeon), summing to 4.1 min.", "r²SCAN single point, 3 runs (9 atoms): from 31 s (1,280 k-points) to 2.2 min (1,615 k-points) on 4 vCPUs (Intel Xeon), summing to 4.7 min.", "Together these used 4.5 vCPU-hours.", "These runs were for 4 cuts of its faces together."]}}